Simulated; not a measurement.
{"material": "amorphous SiO₂/largely crystalline HfO₂ with an oxide layer of 50% C and 50% Gd", "family": "dipole layers between amorphous silica and largely crystalline hafnia", "design": {"dopant": "Gd", "codopant": "C", "share": 50}, "added_cations_1e14_per_cm2": {"C": 3.63, "Gd": 3.63}, "method": "Learned potentials made this structure. NEP89 quenched the two films, and PET-MAD relaxed them, and then, with every mass set to 25 u, melted the middle of the stack at 5000 K, held it at 3200 K for 4.5 ps, cooled it to 1400 K in 9 ps and then to 100 K, and relaxed it. r²SCAN in VASP at 420 eV (PAW, Γ point, dipole correction) then relaxed it for up to 12 steps, towards 0.12 eV/Å. Atoms tagged 0 stayed where the potentials put them, and those tagged 2 moved as one body. A threshold shift is the vacuum step of a blank, which is the same stack with a layer of HfO₂, less this stack's. The learned potential is poor for open 4f shells, so it melted Y in place of Gd, and only the DFT relaxation tells the two apart. There Gd is trivalent, with its 4f electrons held in the core, so their levels are left out of the gap. In trials with C alone, no chain of bonds joined the silica to the hafnia in 12 of 16 cells. The shift of such a cell is that of two separate faces with the oxide between them, and not of a bonded gate stack. About half of the carbon was free CO₂. Our DFT code has no PAW file of Eu, Gd or Yb with 4f in the core, so VASP calculated these cells. The undoped ones are our DFT code's.", "check_against_measurements": "This method missed its check: for six elements, differences between mean shifts were 0.32 V off, where 0.25 was allowed and predicting no change gives 0.44. That supports a large change's direction, and not its size. The other quantities are unchecked. No measured shift was compared for C. Measured with Gd alone, in other stacks: about −0.35 V from a cap of unknown dose, though +0.11 V without the gate's silicon overlayer (Caraveo-Frescas et al., Applied Physics Letters, 2012).", "limits": "There is no silicon channel, gate metal or fixed charge, and the layer was put at the interface by hand. The potentials have no explicit long-range electrostatics. PET-MAD's energies favour large dipoles more than r²SCAN's do, so it probably exaggerates differences between layers. The slab's free faces can set its gap. The melt's height is fixed by an assumed volume for each oxide, which the added thickness mostly repeats.", "note": "This is one small glass. Its step scatters from glass to glass by 0.6 to 1.2 V, depending on the layer, so only the mean of many is a prediction. A state's shares are of its weight inside VASP's PAW spheres, and another division would give other shares.", "zero_of_the_shifts": "The blank only adds HfO₂ to HfO₂, which should shift nothing, yet its vacuum step lies 0.26 ± 0.05 V from that of the stack with no layer, for an unknown cause. So the zero of these shifts is unsure by about that much, and those from the blank were mostly more negative than the measured ones.", "threshold_shift_of_all_cells_V": {"mean": -0.53, "standard_error": 0.09, "cells": 125, "mean_from_the_stack_with_no_layer": -0.276}, "r2SCAN": {"vacuum_step_hafnia_less_silica_eV": -0.98, "slab_gap_eV": 4.553, "highest_filled_state_shares": {"O": 0.94, "Si": 0.0, "Hf": 0.01, "Gd": 0.05, "C": 0.0}, "lowest_empty_state_shares": {"O": 0.15, "Si": 0.0, "Hf": 0.85, "Gd": 0.0, "C": 0.0}, "threshold_shift_V": 0.246, "largest_force_left_eV_per_angstrom": 0.51, "dopants": {"C": {"effective_coordination_number": 2.45, "oxygen_bond_angstrom": 1.226, "share_of_its_oxygens_on_Si": 0.0, "share_of_its_oxygens_on_Hf": 0.3}, "Gd": {"effective_coordination_number": 5.72, "oxygen_bond_angstrom": 2.295, "share_of_its_oxygens_on_Si": 0.18, "share_of_its_oxygens_on_Hf": 0.65}}, "Si_O_Si_bridges": 46, "oxygens_on_one_Si": 4, "O_O_bonds": 0}, "structure_from_the_learned_potentials": {"cell_angstrom": [10.5, 10.5, 30.0], "elements": "O O Si O O O O O O O Si O O O Si Si O O Si Si O O Si Si O O Si O Si Si O Si Si Si Si Si O Si Si O Si O Si O O O O O Si O O O O O O Si O O O O O O O Si O O Si O O O O O O Hf Hf Hf O O O Hf O O O O O Hf O O O Hf Hf Hf O O O Hf O O O O O Hf O O O O O O O Hf O O O O Hf O Hf O O Hf Hf O O O Hf O O O O O Hf O Hf Hf Hf Hf O Hf O O O Hf O Hf Gd C O Gd O O C O O O O C Gd O O O C Gd O O O O", "tags": "1010001011010010111101101000001110001111111110101111000010000010000101112211222121112211111212222121121221212212111112122111222222211112111222211111111111111111111111", "positions_angstrom": [[8.413, 8.958, 10.1], [10.096, 2.97, 6.222], [1.034, 8.597, 10.759], [10.276, 7.886, 8.346], [8.275, 9.634, 7.702], [0.673, 5.413, 7.464], [8.483, 4.945, 10.505], [6.567, 9.819, 5.557], [1.101, 7.072, 10.036], [3.075, 3.884, 17.045], [7.968, 6.648, 6.571], [4.941, 3.69, 13.271], [10.433, 0.871, 7.767], [6.603, 4.826, 8.563], [6.484, 7.124, 12.084], [10.237, 1.318, 6.212], [1.201, 2.46, 16.295], [9.482, 1.919, 13.866], [8.724, 1.927, 12.468], [2.126, 4.934, 11.15], [8.426, 7.992, 5.716], [3.563, 2.199, 11.553], [6.299, 4.103, 12.515], [3.906, 7.888, 8.121], [3.112, 6.214, 11.325], [9.047, 0.356, 5.588], [1.273, 0.52, 8.598], [5.052, 3.951, 6.742], [8.095, 9.594, 6.089], [8.754, 8.41, 8.654], [6.008, 4.165, 10.924], [3.68, 7.726, 11.201], [3.218, 2.572, 9.967], [2.573, 0.771, 6.058], [4.541, 2.48, 7.193], [5.128, 10.182, 6.222], [2.414, 8.673, 11.63], [2.857, 2.507, 16.095], [8.689, 9.246, 11.668], [7.638, 8.239, 12.458], [6.946, 5.178, 10.067], [4.991, 7.794, 12.182], [3.451, 3.103, 12.973], [2.851, 4.14, 9.937], [2.319, 4.196, 12.593], [2.347, 10.496, 7.494], [7.398, 2.915, 12.723], [4.578, 6.407, 7.972], [9.712, 3.917, 10.264], [0.543, 4.696, 10.778], [6.614, 6.693, 10.523], [9.495, 2.572, 11.159], [7.896, 7.128, 8.14], [5.435, 1.147, 6.904], [3.135, 2.264, 6.396], [9.962, 4.317, 7.185], [8.415, 0.317, 12.063], [4.354, 2.448, 8.799], [2.32, 7.533, 7.883], [6.473, 6.124, 6.214], [8.878, 5.3, 6.461], [1.109, 0.936, 5.377], [4.078, 8.248, 9.696], [0.96, 6.769, 8.358], [9.624, 3.639, 8.631], [4.681, 8.892, 7.108], [5.628, 5.337, 7.365], [1.913, 1.74, 9.45], [3.78, 10.468, 5.298], [10.266, 8.795, 11.792], [3.037, 2.524, 14.434], [0.991, 9.834, 9.686], [5.785, 5.632, 22.691], [7.04, 2.13, 24.272], [8.699, 3.834, 19.291], [6.073, 2.155, 20.597], [8.508, 5.634, 22.878], [5.786, 2.13, 22.69], [5.748, 0.381, 24.647], [8.654, 0.45, 19.094], [5.746, 7.386, 24.647], [2.288, 2.085, 19.081], [10.107, 5.436, 19.014], [0.28, 6.094, 15.658], [0.493, 3.882, 24.639], [9.624, 7.382, 23.165], [2.168, 5.696, 18.846], [1.953, 7.372, 20.839], [1.963, 3.931, 20.679], [3.332, 0.335, 19.411], [6.041, 1.666, 17.191], [7.042, 9.128, 24.272], [7.318, 2.249, 18.928], [3.26, 2.133, 22.886], [5.789, 9.127, 22.689], [9.623, 3.882, 23.164], [0.494, 0.381, 24.64], [9.948, 7.372, 20.962], [8.51, 9.131, 22.878], [4.661, 3.809, 20.93], [8.658, 5.834, 14.978], [4.372, 7.385, 23.177], [9.849, 9.3, 19.007], [8.19, 7.38, 24.695], [2.935, 3.882, 24.699], [4.63, 7.355, 21.066], [5.747, 3.884, 24.647], [4.665, 5.673, 19.074], [8.188, 3.882, 24.691], [1.785, 9.131, 24.272], [9.956, 2.098, 19.03], [0.493, 7.382, 24.64], [4.619, 9.094, 19.174], [9.074, 6.926, 16.839], [6.084, 5.614, 20.524], [4.838, 2.031, 18.945], [0.812, 2.108, 20.578], [0.536, 5.626, 22.683], [7.12, 7.395, 20.591], [1.786, 5.63, 24.271], [7.042, 5.632, 24.272], [1.936, 0.346, 20.861], [7.185, 0.31, 20.567], [7.416, 5.434, 18.816], [9.623, 0.383, 23.166], [3.258, 9.134, 22.886], [2.934, 0.383, 24.702], [3.259, 5.634, 22.885], [0.533, 2.13, 22.684], [8.189, 0.381, 24.694], [4.374, 0.383, 23.178], [9.911, 0.42, 21.005], [0.822, 5.646, 20.604], [0.704, 9.156, 20.538], [6.032, 9.1, 20.588], [4.375, 3.884, 23.175], [4.634, 0.426, 21.023], [3.421, 3.899, 19.208], [6.376, 7.697, 17.088], [0.535, 9.127, 22.684], [8.506, 2.131, 22.878], [1.787, 2.132, 24.271], [2.932, 7.382, 24.7], [3.378, 7.404, 19.457], [8.738, 7.355, 19.044], [5.638, 0.505, 14.187], [7.225, 9.154, 18.56], [9.548, 2.085, 15.974], [2.17, 9.124, 19.002], [3.952, 1.418, 16.621], [6.711, 1.062, 9.486], [6.32, 3.411, 16.48], [6.012, 0.271, 9.963], [9.137, 3.934, 17.127], [4.955, 10.437, 13.466], [6.46, 8.904, 17.449], [7.162, 5.377, 16.623], [9.922, 3.842, 21.014], [5.898, 9.884, 16.91], [7.218, 3.893, 20.821], [9.519, 6.308, 15.776], [0.867, 4.69, 17.2], [8.179, 0.846, 17.112], [6.623, 5.694, 12.942], [6.345, 1.104, 14.9], [7.413, 1.858, 9.022]]}, "structure_after_r2SCAN": {"cell_angstrom": [10.5, 10.5, 30.0], "elements": "O O Si O O O O O O O Si O O O Si Si O O Si Si O O Si Si O O Si O Si Si O Si Si Si Si Si O Si Si O Si O Si O O O O O Si O O O O O O Si O O O O O O O Si O O Si O O O O O O Hf Hf Hf O O O Hf O O O O O Hf O O O Hf Hf Hf O O O Hf O O O O O Hf O O O O O O O Hf O O O O Hf O Hf O O Hf Hf O O O Hf O O O O O Hf O Hf Hf Hf Hf O Hf O O O Hf O Hf Gd C O Gd O O C O O O O C Gd O O O C Gd O O O O", "tags": "1010001011010010111101101000001110001111111110101111000010000010000101112211222121112211111212222121121221212212111112122111222222211112111222211111111111111111111111", "positions_angstrom": [[8.377, 8.911, 10.1], [10.096, 2.97, 6.222], [1.023, 8.583, 10.758], [10.276, 7.886, 8.346], [8.275, 9.634, 7.702], [0.673, 5.413, 7.464], [8.537, 4.994, 10.475], [6.567, 9.819, 5.557], [1.087, 7.062, 10.033], [3.586, 3.468, 16.541], [7.968, 6.648, 6.571], [4.997, 3.62, 13.194], [10.433, 0.871, 7.767], [6.603, 4.826, 8.563], [6.474, 7.068, 12.114], [10.237, 1.318, 6.212], [1.605, 2.101, 15.976], [9.747, 1.822, 13.558], [8.754, 1.868, 12.33], [2.131, 4.817, 11.256], [8.426, 7.992, 5.716], [3.698, 2.058, 11.419], [6.37, 4.04, 12.492], [3.906, 7.888, 8.121], [3.018, 6.155, 11.455], [9.047, 0.356, 5.588], [1.273, 0.52, 8.598], [5.052, 3.951, 6.742], [8.095, 9.594, 6.089], [8.754, 8.41, 8.654], [6.106, 4.111, 10.907], [3.635, 7.648, 11.237], [3.22, 2.544, 9.929], [2.573, 0.771, 6.058], [4.541, 2.48, 7.193], [5.128, 10.182, 6.222], [2.396, 8.64, 11.645], [3.232, 2.01, 15.815], [8.656, 9.205, 11.66], [7.607, 8.21, 12.469], [6.989, 5.171, 10.055], [4.958, 7.672, 12.213], [3.595, 2.876, 12.851], [2.871, 4.113, 9.994], [2.391, 3.938, 12.614], [2.347, 10.496, 7.494], [7.494, 2.887, 12.733], [4.578, 6.407, 7.972], [9.724, 3.917, 10.25], [0.556, 4.626, 10.853], [6.606, 6.657, 10.552], [9.435, 2.513, 10.995], [7.896, 7.128, 8.14], [5.435, 1.147, 6.904], [3.135, 2.264, 6.396], [9.962, 4.317, 7.185], [8.337, 0.28, 11.984], [4.354, 2.448, 8.799], [2.32, 7.533, 7.883], [6.473, 6.124, 6.214], [8.878, 5.3, 6.461], [1.109, 0.936, 5.377], [4.045, 8.159, 9.728], [0.96, 6.769, 8.358], [9.624, 3.639, 8.631], [4.681, 8.892, 7.108], [5.628, 5.337, 7.365], [1.888, 1.764, 9.421], [3.78, 10.468, 5.298], [10.242, 8.787, 11.782], [3.39, 1.977, 14.168], [0.999, 9.833, 9.692], [6.268, 5.277, 22.015], [7.523, 1.775, 23.596], [9.154, 3.479, 18.689], [6.542, 1.807, 19.973], [8.991, 5.279, 22.201], [6.269, 1.776, 22.014], [6.231, 0.026, 23.971], [9.106, 0.075, 18.586], [6.229, 7.032, 23.97], [2.783, 1.788, 18.51], [10.554, 5.05, 18.4], [0.879, 5.593, 14.687], [0.976, 3.528, 23.962], [10.107, 7.027, 22.489], [2.624, 5.392, 18.211], [2.426, 7.048, 20.192], [2.409, 3.624, 20.055], [3.808, 0.0, 18.649], [6.552, 1.218, 16.657], [7.525, 8.774, 23.596], [7.82, 1.87, 18.352], [3.743, 1.778, 22.21], [6.271, 8.772, 22.012], [10.105, 3.527, 22.488], [0.977, 0.027, 23.963], [10.416, 7.019, 20.282], [8.993, 8.776, 22.202], [5.14, 3.465, 20.302], [9.163, 5.565, 14.223], [4.855, 7.03, 22.5], [10.326, 8.967, 18.348], [8.672, 7.025, 24.019], [3.417, 3.527, 24.022], [5.1, 7.033, 20.406], [6.229, 3.53, 23.971], [5.117, 5.341, 18.455], [8.67, 3.527, 24.014], [2.268, 8.776, 23.596], [10.407, 1.725, 18.374], [0.975, 7.027, 23.963], [5.088, 8.734, 18.489], [9.906, 6.373, 16.159], [6.56, 5.271, 19.863], [5.352, 1.71, 18.331], [1.288, 1.765, 19.916], [1.019, 5.271, 22.006], [7.571, 7.039, 19.888], [2.269, 5.275, 23.595], [7.524, 5.277, 23.596], [2.377, -0.014, 20.111], [7.641, -0.04, 20.015], [7.866, 5.031, 18.149], [10.106, 0.028, 22.49], [3.741, 8.78, 22.21], [3.416, 0.028, 24.025], [3.741, 5.279, 22.209], [1.016, 1.775, 22.008], [8.672, 0.026, 24.018], [4.857, 0.028, 22.501], [10.371, 0.067, 20.355], [1.284, 5.333, 19.954], [1.196, 8.802, 19.854], [6.468, 8.751, 19.931], [4.857, 3.53, 22.499], [5.082, 0.069, 20.33], [3.879, 3.588, 18.634], [7.219, 7.321, 16.516], [1.018, 8.772, 22.008], [8.989, 1.776, 22.202], [2.27, 1.777, 23.594], [3.415, 7.027, 24.023], [3.838, 7.074, 18.807], [9.182, 6.994, 18.297], [5.555, 0.203, 13.68], [7.667, 8.889, 18.021], [10.012, 1.642, 15.631], [2.638, 8.753, 18.318], [4.167, 0.784, 16.388], [6.578, 0.872, 9.544], [6.798, 2.908, 15.865], [5.839, 0.038, 9.896], [9.55, 3.598, 16.507], [4.762, 10.26, 12.976], [7.049, 8.538, 16.846], [7.738, 4.894, 15.897], [10.383, 3.466, 20.368], [6.389, 9.41, 16.246], [7.685, 3.558, 20.188], [10.152, 5.88, 14.96], [1.313, 4.449, 16.546], [8.514, 0.401, 16.583], [6.658, 5.63, 12.981], [6.387, 0.678, 14.358], [7.317, 1.705, 9.2]]}, "run_times": ["melt and quench of 2 cells with the learned potential PET-MAD, 64 runs (166 atoms): 3,452 to 7,091 s each on 4 vCPUs (AMD EPYC).", "r²SCAN relaxation in VASP, 126 runs (166 atoms): 1,033 to 8,499 s each on 16 vCPUs (AMD EPYC, Intel Xeon).", "HSE06 single point in VASP, 4 runs (166 atoms): 1,476 to 3,916 s each on 16 vCPUs (AMD EPYC)."]}